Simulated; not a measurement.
{"material": "amorphous SiO₂/largely crystalline HfO₂ with an oxide layer of 75% Y and 25% Gd", "family": "dipole layers between amorphous silica and largely crystalline hafnia", "design": {"dopant": "Y", "codopant": "Gd", "share": 25}, "added_cations_1e14_per_cm2": {"Gd": 1.81, "Y": 5.44}, "method": "Learned potentials made this structure. NEP89 quenched the two films, and PET-MAD relaxed them, and then, with every mass set to 25 u, melted the middle of the stack at 5000 K, held it at 3200 K for 4.5 ps, cooled it to 1400 K in 9 ps and then to 100 K, and relaxed it. r²SCAN in VASP at 420 eV (PAW, Γ point, dipole correction) then relaxed it for up to 12 steps, towards 0.12 eV/Å. Atoms tagged 0 stayed where the potentials put them, and those tagged 2 moved as one body. A threshold shift is the vacuum step of a blank, which is the same stack with a layer of HfO₂, less this stack's. The learned potential is poor for open 4f shells, so it melted Y in place of Gd, and only the DFT relaxation tells the two apart. There Gd is trivalent, with its 4f electrons held in the core, so their levels are left out of the gap. Our DFT code has no PAW file of Eu, Gd or Yb with 4f in the core, so VASP calculated these cells. The undoped ones are our DFT code's.", "check_against_measurements": "This method missed its check: for six elements, differences between mean shifts were 0.32 V off, where 0.25 was allowed and predicting no change gives 0.44. That supports a large change's direction, and not its size. The other quantities are unchecked. Measured with Gd alone, in other stacks: about −0.35 V from a cap of unknown dose, though +0.11 V without the gate's silicon overlayer (Caraveo-Frescas et al., Applied Physics Letters, 2012). Measured with Y alone, in other stacks: −0.14 V for 0.1 nm of its oxide, and −0.22 V for 0.7 nm (Zheng et al., IEEE Transactions on Electron Devices, 2022).", "limits": "There is no silicon channel, gate metal or fixed charge, and the layer was put at the interface by hand. The potentials have no explicit long-range electrostatics. PET-MAD's energies favour large dipoles more than r²SCAN's do, so it probably exaggerates differences between layers. The slab's free faces can set its gap. The melt's height is fixed by an assumed volume for each oxide, which the added thickness mostly repeats.", "note": "This is one small glass. Its step scatters from glass to glass by 0.6 to 1.2 V, depending on the layer, so only the mean of many is a prediction. A state's shares are of its weight inside VASP's PAW spheres, and another division would give other shares.", "zero_of_the_shifts": "The blank only adds HfO₂ to HfO₂, which should shift nothing, yet its vacuum step lies 0.26 ± 0.05 V from that of the stack with no layer, for an unknown cause. So the zero of these shifts is unsure by about that much, and those from the blank were mostly more negative than the measured ones.", "threshold_shift_of_all_cells_V": {"mean": -0.417, "standard_error": 0.066, "cells": 128, "mean_from_the_stack_with_no_layer": -0.152}, "r2SCAN": {"vacuum_step_hafnia_less_silica_eV": -0.396, "slab_gap_eV": 3.173, "highest_filled_state_shares": {"O": 0.89, "Si": 0.0, "Hf": 0.02, "Y": 0.09, "Gd": 0.0}, "lowest_empty_state_shares": {"O": 0.55, "Si": 0.37, "Hf": 0.0, "Y": 0.01, "Gd": 0.07}, "threshold_shift_V": -1.531, "largest_force_left_eV_per_angstrom": 0.106, "dopants": {"Gd": {"effective_coordination_number": 4.98, "oxygen_bond_angstrom": 2.285, "share_of_its_oxygens_on_Si": 0.27, "share_of_its_oxygens_on_Hf": 0.64}, "Y": {"effective_coordination_number": 5.34, "oxygen_bond_angstrom": 2.265, "share_of_its_oxygens_on_Si": 0.4, "share_of_its_oxygens_on_Hf": 0.56}}, "Si_O_Si_bridges": 41, "oxygens_on_one_Si": 13, "O_O_bonds": 0}, "structure_from_the_learned_potentials": {"cell_angstrom": [10.5, 10.5, 29.0], "elements": "O O O O Si O O Si Si Si O O Si O O O O Si Si O O O O O Si Si O Si O O O O O Si Si Si O Si Si Si Si O O O O O O Si O O O O O O O O O O Si Si Si O O Si O O Si O O O Si O O O O O Hf O O Hf O O O O Hf O O O O O O O Hf O Hf O Hf O O Hf O O Hf Hf Hf Hf O Hf Hf O O Hf O O Hf O O O O O O Hf Hf O Hf O O O O O Hf Hf Hf O O Hf O Hf O O Hf O O O O O Y Y Y Y O O O Y O O O O Y O O O Gd Gd", "tags": "10110100000110001001000101100101011111111000110110010101111011101001000121111222212212211111221112221112111221121212212121112112121222221221122211111111111111111111", "positions_angstrom": [[2.687, 6.972, 9.977], [8.428, 9.501, 7.337], [1.08, 2.423, 9.637], [9.222, 4.806, 12.682], [6.46, 1.243, 5.861], [5.223, 7.627, 10.681], [7.334, 5.438, 5.578], [0.918, 10.482, 6.375], [5.293, 10.36, 8.106], [8.407, 6.592, 6.036], [3.147, 2.494, 5.944], [2.105, 4.404, 14.966], [6.743, 8.135, 11.061], [2.041, 4.934, 5.914], [6.105, 4.55, 7.828], [6.341, 0.931, 7.453], [5.112, 10.411, 9.684], [0.314, 2.493, 8.188], [7.405, 8.448, 8.033], [1.851, 9.979, 9.969], [0.814, 1.424, 7.098], [8.409, 8.034, 5.206], [5.873, 8.886, 7.644], [4.724, 5.306, 9.914], [0.693, 5.272, 6.782], [4.967, 10.366, 11.276], [5.528, 3.748, 12.425], [3.574, 0.929, 5.989], [9.287, 2.164, 8.581], [5.364, 2.854, 9.748], [3.861, 0.274, 7.465], [3.567, 9.656, 11.826], [2.281, 0.068, 5.477], [0.581, 9.418, 9.158], [1.689, 5.994, 14.697], [0.21, 5.067, 12.139], [7.912, 2.797, 17.808], [1.158, 6.628, 9.576], [9.25, 1.304, 9.942], [4.542, 7.965, 18.828], [1.997, 10.174, 11.572], [7.872, 6.982, 7.528], [10.147, 10.115, 5.426], [5.003, 0.852, 5.191], [6.19, 9.507, 11.919], [0.218, 7.947, 9.637], [0.218, 3.897, 7.447], [4.836, 2.875, 11.313], [1.989, 1.273, 11.869], [9.927, 5.966, 6.011], [1.153, 6.205, 8.009], [3.732, 6.199, 12.276], [7.592, 0.254, 5.2], [0.808, 9.66, 12.486], [3.555, 4.084, 7.955], [8.68, 1.751, 11.293], [0.855, 6.911, 15.72], [3.259, 3.318, 11.056], [1.799, 2.678, 11.12], [6.264, 4.364, 6.196], [4.051, 6.487, 10.753], [9.833, 10.371, 9.644], [0.975, 6.004, 13.221], [4.898, 4.13, 8.868], [0.453, 5.609, 10.613], [6.743, 2.852, 5.746], [3.355, 4.049, 6.329], [0.835, 3.557, 12.034], [0.94, 9.397, 7.579], [4.732, 4.597, 5.64], [8.635, 9.6, 5.728], [7.475, 8.557, 9.654], [4.586, 9.504, 21.994], [0.782, 0.467, 19.446], [0.338, 4.085, 19.79], [8.834, 5.984, 18.153], [6.678, 2.69, 16.112], [7.355, 0.758, 23.753], [2.057, 9.502, 21.788], [0.815, 2.505, 23.376], [7.354, 7.76, 23.765], [8.458, 7.851, 20.21], [7.354, 4.253, 23.76], [4.911, 4.258, 23.802], [0.817, 0.009, 14.407], [4.911, 7.752, 23.805], [4.59, 2.507, 21.989], [6.128, 8.178, 19.089], [6.068, 0.494, 19.605], [8.193, 4.196, 20.056], [3.025, 4.23, 20.136], [8.63, 9.732, 17.865], [6.06, 2.505, 23.382], [9.833, 9.504, 21.997], [1.94, 9.287, 19.623], [2.942, 2.411, 18.0], [7.107, 2.357, 19.715], [4.913, 0.757, 23.805], [7.306, 6.013, 21.804], [6.058, 9.504, 23.386], [1.947, 5.272, 17.91], [3.547, 7.766, 20.131], [10.499, 0.287, 17.509], [0.81, 6.005, 23.378], [1.751, 2.401, 19.603], [4.49, 1.063, 18.408], [9.973, 9.827, 15.64], [3.472, 7.755, 22.273], [6.054, 6.006, 23.386], [0.073, 2.06, 14.334], [7.507, 1.316, 14.841], [8.719, 7.756, 22.287], [4.988, 3.762, 16.053], [7.304, 9.506, 21.8], [7.412, 6.127, 19.654], [4.589, 6.007, 21.986], [10.167, 4.259, 23.807], [7.433, 4.018, 14.739], [2.108, 7.758, 23.752], [1.146, 9.137, 17.646], [9.835, 6.008, 21.992], [1.532, 5.704, 19.734], [7.584, 9.603, 19.64], [5.75, 5.489, 19.092], [3.475, 4.256, 22.27], [0.897, 7.622, 19.737], [5.783, 6.496, 14.045], [2.061, 2.507, 21.788], [5.38, 2.822, 18.885], [2.108, 4.252, 23.745], [0.986, 2.989, 15.904], [3.477, 0.755, 22.271], [8.723, 4.257, 22.285], [10.168, 0.756, 23.805], [9.837, 2.509, 21.993], [0.813, 9.502, 23.377], [2.471, 9.466, 14.538], [8.725, 0.756, 22.282], [2.108, 0.753, 23.741], [3.213, 0.84, 20.131], [9.493, 4.055, 18.184], [2.059, 6.011, 21.792], [10.166, 7.753, 23.809], [7.31, 2.511, 21.799], [5.086, 8.983, 15.36], [9.985, 4.191, 16.248], [4.396, 8.107, 13.538], [2.946, 8.378, 16.323], [4.107, 4.58, 18.017], [7.024, 9.767, 15.768], [3.792, 9.43, 18.317], [4.11, 6.969, 17.655], [7.638, 7.304, 12.034], [4.565, 4.832, 14.067], [0.241, 2.365, 17.883], [8.13, 7.754, 15.516], [4.942, 1.346, 11.849], [1.445, 0.975, 16.158], [7.841, 6.226, 13.948], [3.17, 6.68, 14.772], [8.519, 0.868, 20.158], [5.776, 0.922, 16.848], [8.613, 2.718, 13.433], [9.729, 7.696, 16.902]]}, "structure_after_r2SCAN": {"cell_angstrom": [10.5, 10.5, 29.0], "elements": "O O O O Si O O Si Si Si O O Si O O O O Si Si O O O O O Si Si O Si O O O O O Si Si Si O Si Si Si Si O O O O O O Si O O O O O O O O O O Si Si Si O O Si O O Si O O O Si O O O O O Hf O O Hf O O O O Hf O O O O O O O Hf O Hf O Hf O O Hf O O Hf Hf Hf Hf O Hf Hf O O Hf O O Hf O O O O O O Hf Hf O Hf O O O O O Hf Hf Hf O O Hf O Hf O O Hf O O O O O Y Y Y Y O O O Y O O O O Y O O O Gd Gd", "tags": "10110100000110001001000101100101011111111000110110010101111011101001000121111222212212211111221112221112111221121212212121112112121222221221122211111111111111111111", "positions_angstrom": [[2.697, 6.983, 9.947], [8.428, 9.501, 7.337], [1.186, 2.468, 9.561], [9.176, 4.792, 12.589], [6.46, 1.243, 5.861], [5.23, 7.624, 10.714], [7.334, 5.438, 5.578], [0.918, 10.482, 6.375], [5.293, 10.36, 8.106], [8.407, 6.592, 6.036], [3.147, 2.494, 5.944], [2.09, 4.334, 14.869], [6.76, 8.139, 11.068], [2.041, 4.934, 5.914], [6.105, 4.55, 7.828], [6.341, 0.931, 7.453], [5.145, 10.419, 9.682], [0.314, 2.493, 8.188], [7.405, 8.448, 8.033], [1.871, 9.992, 9.917], [0.814, 1.424, 7.098], [8.409, 8.034, 5.206], [5.873, 8.886, 7.644], [4.746, 5.322, 9.888], [0.693, 5.272, 6.782], [4.975, 10.36, 11.27], [5.593, 3.731, 12.392], [3.574, 0.929, 5.989], [9.287, 2.164, 8.581], [5.345, 2.842, 9.733], [3.861, 0.274, 7.465], [3.568, 9.646, 11.781], [2.281, 0.068, 5.477], [0.582, 9.418, 9.153], [1.67, 5.925, 14.624], [0.175, 5.029, 12.073], [7.888, 2.736, 17.671], [1.163, 6.63, 9.568], [9.09, 1.233, 9.876], [4.558, 7.962, 18.675], [2.006, 10.178, 11.521], [7.872, 6.982, 7.528], [10.147, 10.115, 5.426], [5.003, 0.852, 5.191], [6.203, 9.509, 11.913], [0.226, 7.95, 9.642], [0.218, 3.897, 7.447], [4.852, 2.865, 11.308], [2.017, 1.271, 11.812], [9.927, 5.966, 6.011], [1.153, 6.205, 8.009], [3.697, 6.153, 12.232], [7.592, 0.254, 5.2], [0.78, 9.662, 12.382], [3.555, 4.084, 7.955], [8.448, 1.666, 11.199], [0.824, 6.86, 15.616], [3.277, 3.338, 11.101], [1.816, 2.681, 11.073], [6.264, 4.364, 6.196], [4.05, 6.485, 10.73], [9.825, 10.368, 9.614], [0.959, 5.947, 13.148], [4.898, 4.13, 8.868], [0.45, 5.581, 10.559], [6.743, 2.852, 5.746], [3.355, 4.049, 6.329], [0.778, 3.509, 11.957], [0.94, 9.397, 7.579], [4.732, 4.597, 5.64], [8.635, 9.6, 5.728], [7.472, 8.565, 9.648], [4.577, 9.477, 21.827], [0.8, 0.438, 19.3], [0.346, 4.056, 19.577], [8.797, 5.9, 18.003], [6.629, 2.638, 16.018], [7.346, 0.73, 23.586], [2.048, 9.475, 21.62], [0.806, 2.477, 23.209], [7.346, 7.733, 23.598], [8.457, 7.816, 20.046], [7.345, 4.226, 23.593], [4.902, 4.231, 23.635], [0.807, -0.052, 14.32], [4.902, 7.725, 23.638], [4.581, 2.479, 21.822], [6.14, 8.177, 18.937], [6.07, 0.471, 19.422], [8.198, 4.15, 19.908], [3.001, 4.202, 19.984], [8.631, 9.725, 17.752], [6.051, 2.478, 23.215], [9.824, 9.476, 21.83], [1.948, 9.256, 19.485], [2.901, 2.402, 17.852], [7.092, 2.318, 19.575], [4.904, 0.73, 23.638], [7.297, 5.986, 21.637], [6.049, 9.477, 23.218], [2.005, 5.377, 17.779], [3.559, 7.748, 19.975], [10.498, 0.24, 17.388], [0.8, 5.978, 23.211], [1.732, 2.371, 19.457], [4.465, 1.057, 18.276], [9.966, 9.784, 15.539], [3.463, 7.727, 22.106], [6.045, 5.978, 23.218], [0.049, 1.986, 14.239], [7.46, 1.28, 14.753], [8.71, 7.729, 22.12], [4.957, 3.727, 15.95], [7.295, 9.479, 21.633], [7.42, 6.083, 19.514], [4.58, 5.979, 21.818], [10.158, 4.231, 23.64], [7.412, 3.989, 14.704], [2.099, 7.73, 23.584], [1.136, 9.092, 17.541], [9.826, 5.981, 21.825], [1.526, 5.682, 19.596], [7.573, 9.576, 19.507], [5.748, 5.462, 19.002], [3.466, 4.228, 22.103], [0.907, 7.601, 19.626], [5.778, 6.484, 13.955], [2.052, 2.48, 21.62], [5.373, 2.793, 18.733], [2.099, 4.224, 23.578], [0.982, 2.911, 15.783], [3.468, 0.728, 22.104], [8.714, 4.23, 22.118], [10.159, 0.729, 23.638], [9.828, 2.481, 21.826], [0.804, 9.475, 23.21], [2.435, 9.363, 14.417], [8.716, 0.729, 22.115], [2.099, 0.725, 23.574], [3.214, 0.825, 19.978], [9.462, 3.988, 18.027], [2.05, 5.984, 21.625], [10.157, 7.726, 23.642], [7.301, 2.483, 21.632], [5.05, 8.942, 15.27], [10.018, 4.154, 16.123], [4.342, 8.071, 13.471], [2.905, 8.308, 16.234], [4.113, 4.586, 17.891], [6.974, 9.723, 15.669], [3.787, 9.415, 18.177], [4.187, 6.96, 17.49], [7.692, 7.319, 12.01], [4.567, 4.813, 14.018], [0.204, 2.3, 17.729], [8.092, 7.747, 15.434], [4.933, 1.337, 11.845], [1.462, 0.902, 16.038], [7.834, 6.195, 13.908], [3.156, 6.608, 14.71], [8.503, 0.843, 20.013], [5.7, 0.893, 16.7], [8.556, 2.674, 13.343], [9.709, 7.654, 16.838]]}, "run_times": ["melt and quench of 2 cells with the learned potential PET-MAD, 64 runs (164 atoms): 2,762 to 4,802 s each on 4 vCPUs (AMD EPYC, Intel Xeon).", "r²SCAN relaxation in VASP, 128 runs (164 atoms): 996 to 7,577 s each on 16 vCPUs (AMD EPYC, Intel Xeon).", "HSE06 single point in VASP, 4 runs (164 atoms): 1,537 to 2,194 s each on 16 vCPUs (AMD EPYC, Intel Xeon)."]}